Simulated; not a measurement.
{"material": "amorphous SiO₂/largely crystalline HfO₂ with an oxide layer of 50% Cs and 50% Nb", "family": "dipole layers between amorphous silica and largely crystalline hafnia", "design": {"dopant": "Cs", "codopant": "Nb", "share": 50}, "added_cations_1e14_per_cm2": {"Cs": 3.63, "Nb": 3.63}, "method": "Learned potentials made this structure. NEP89 quenched the two films, and PET-MAD relaxed them, and then, with every mass set to 25 u, melted the middle of the stack at 5000 K, held it at 3200 K for 4.5 ps, cooled it to 1400 K in 9 ps and then to 100 K, and relaxed it. r²SCAN at 500 eV (PAW, Γ point, dipole correction) then relaxed it for up to 12 steps, towards 0.12 eV/Å. Atoms tagged 0 stayed where the potentials put them, and those tagged 2 moved as one body. The undoped stacks' and crystalline oxides' values were calculated beforehand in the DFT code, with the same PAW files. A threshold shift is the vacuum step of a blank, which is the same stack with a layer of HfO₂, less this stack's.", "check_against_measurements": "This method missed its check: for six elements, differences between mean shifts were 0.32 V off, where 0.25 was allowed and predicting no change gives 0.44. That supports a large change's direction, and not its size. The other quantities are unchecked. No measured shift was compared for Cs. No measured shift was compared for Nb.", "limits": "There is no silicon channel, gate metal or fixed charge, and the layer was put at the interface by hand. The potentials have no explicit long-range electrostatics. PET-MAD's energies favour large dipoles more than r²SCAN's do, so it probably exaggerates differences between layers. The slab's free faces can set its gap. The melt's height is fixed by an assumed volume for each oxide, which the added thickness mostly repeats.", "note": "This is one small glass. Its step scatters from glass to glass by 0.6 to 1.2 V, depending on the layer, so only the mean of many is a prediction. A state's shares are as the DFT code divides it among the atoms, and another division would give other shares.", "zero_of_the_shifts": "The blank only adds HfO₂ to HfO₂, which should shift nothing, yet its vacuum step lies 0.26 ± 0.05 V from that of the stack with no layer, for an unknown cause. So the zero of these shifts is unsure by about that much, and those from the blank were mostly more negative than the measured ones.", "threshold_shift_of_all_cells_V": {"mean": -1.12, "standard_error": 0.103, "cells": 126, "mean_from_the_stack_with_no_layer": -0.86}, "r2SCAN": {"vacuum_step_hafnia_less_silica_eV": -0.157, "slab_gap_eV": 3.142, "highest_filled_state_shares": {"O": 0.91, "Si": 0.06, "Hf": 0.0, "Nb": 0.0, "Cs": 0.03}, "lowest_empty_state_shares": {"O": 0.52, "Si": 0.48, "Hf": 0.0, "Nb": 0.0, "Cs": 0.0}, "threshold_shift_V": -1.77, "largest_force_left_eV_per_angstrom": 0.063, "dopants": {"Cs": {"effective_coordination_number": 6.1, "oxygen_bond_angstrom": 3.127, "share_of_its_oxygens_on_Si": 0.42, "share_of_its_oxygens_on_Hf": 0.42}, "Nb": {"effective_coordination_number": 4.4, "oxygen_bond_angstrom": 1.907, "share_of_its_oxygens_on_Si": 0.11, "share_of_its_oxygens_on_Hf": 0.72}}, "Si_O_Si_bridges": 46, "oxygens_on_one_Si": 4, "O_O_bonds": 0}, "structure_from_the_learned_potentials": {"cell_angstrom": [10.5, 10.5, 30.0], "elements": "O O O O Si O O Si Si Si O O Si O O O O Si Si O O O O O Si Si O Si O O O O O Si Si Si O Si Si Si Si O O O O O O Si O O O O O O O O O O Si Si Si O O Si O O Si O O O Si O O O O O Hf O O Hf O O O O Hf O O O O O O O Hf O Hf O Hf O O Hf O O Hf Hf Hf Hf O Hf Hf O O Hf O O Hf O O O O O O Hf Hf O Hf O O O O O Hf Hf Hf O O Hf O Hf O O Hf O O O Nb O Nb O O O O Cs O Cs O O Cs O O O Nb O Nb Cs", "tags": "10110100000110001001000101100101011111111000110110010101111011101001000121111222212212211111221112221112111221121212212121112112121222221221122211111111111111111111", "positions_angstrom": [[1.809, 5.963, 10.684], [8.428, 9.501, 7.363], [1.227, 2.487, 9.518], [2.243, 5.595, 15.401], [6.46, 1.243, 5.887], [8.699, 7.937, 12.144], [7.334, 5.438, 5.604], [0.918, 10.482, 6.401], [5.293, 10.36, 8.131], [8.407, 6.592, 6.062], [3.147, 2.494, 5.97], [0.645, 5.523, 13.103], [7.45, 8.152, 11.256], [2.041, 4.934, 5.94], [6.105, 4.55, 7.853], [6.341, 0.931, 7.479], [5.345, 10.435, 9.72], [0.314, 2.493, 8.214], [7.405, 8.448, 8.059], [1.827, 9.316, 10.114], [0.814, 1.424, 7.123], [8.409, 8.034, 5.232], [5.873, 8.886, 7.67], [4.69, 5.439, 9.85], [0.693, 5.272, 6.808], [6.207, 0.34, 11.018], [5.613, 1.557, 11.924], [3.574, 0.929, 6.015], [9.287, 2.164, 8.607], [5.257, 2.877, 9.804], [3.861, 0.274, 7.491], [3.132, 1.094, 10.364], [2.281, 0.068, 5.503], [0.567, 9.182, 9.162], [3.61, 8.061, 12.967], [0.795, 4.968, 11.567], [0.288, 7.003, 15.343], [0.615, 6.31, 9.583], [8.848, 0.881, 9.422], [1.357, 6.435, 14.274], [2.481, 10.363, 11.166], [7.872, 6.982, 7.554], [10.147, 10.115, 5.452], [5.003, 0.852, 5.217], [6.574, 9.497, 11.808], [10.412, 7.766, 9.501], [0.218, 3.897, 7.472], [4.881, 2.941, 11.408], [1.401, 0.882, 11.914], [9.927, 5.966, 6.037], [1.153, 6.205, 8.035], [6.533, 6.77, 11.235], [7.592, 0.254, 5.226], [3.414, 9.418, 12.084], [3.555, 4.084, 7.98], [7.616, 0.995, 10.355], [4.17, 6.749, 12.177], [5.541, 4.356, 11.999], [1.973, 2.251, 11.037], [6.264, 4.364, 6.222], [5.208, 5.858, 11.322], [9.963, 10.319, 9.627], [10.097, 5.279, 10.41], [4.898, 4.13, 8.894], [0.923, 3.387, 11.78], [6.743, 2.852, 5.772], [3.355, 4.049, 6.355], [3.304, 3.129, 11.654], [0.94, 9.397, 7.605], [4.732, 4.597, 5.666], [8.635, 9.6, 5.754], [7.613, 8.573, 9.645], [4.545, 9.558, 22.968], [0.874, 10.453, 18.755], [0.547, 8.046, 17.787], [3.221, 2.238, 19.015], [9.558, 4.325, 19.242], [7.314, 0.812, 24.728], [2.016, 9.556, 22.762], [0.774, 2.558, 24.35], [7.314, 7.814, 24.739], [8.376, 7.678, 21.069], [7.313, 4.307, 24.734], [4.87, 4.312, 24.776], [4.52, 7.801, 19.38], [4.87, 7.806, 24.779], [4.549, 2.56, 22.963], [7.472, 2.485, 15.684], [8.399, 0.909, 21.122], [5.887, 4.19, 20.798], [2.688, 4.363, 21.02], [0.638, 0.862, 20.993], [6.019, 2.559, 24.356], [9.792, 9.558, 22.971], [4.705, 9.165, 16.002], [0.044, 5.795, 20.133], [6.995, 2.58, 20.698], [4.872, 0.811, 24.779], [7.265, 6.067, 22.779], [6.017, 9.558, 24.36], [8.481, 4.316, 21.102], [8.755, 9.585, 19.487], [9.671, 0.981, 19.436], [0.768, 6.059, 24.352], [2.04, 2.462, 20.574], [7.077, 9.541, 20.66], [0.228, 5.181, 17.591], [3.431, 7.808, 23.248], [6.013, 6.059, 24.36], [9.004, 0.822, 17.441], [8.289, 2.677, 19.105], [8.678, 7.81, 23.261], [2.157, 7.618, 13.524], [7.263, 9.56, 22.775], [6.893, 5.918, 20.721], [4.548, 6.061, 22.96], [10.126, 4.312, 24.781], [0.389, 2.848, 19.422], [2.067, 7.812, 24.726], [5.888, 0.864, 20.686], [9.794, 6.062, 22.967], [1.905, 6.208, 20.62], [4.453, 0.683, 19.178], [3.254, 0.765, 21.095], [3.434, 4.31, 23.244], [3.179, 9.445, 19.155], [0.67, 8.099, 20.52], [2.02, 2.561, 22.762], [5.87, 7.763, 20.926], [2.067, 4.306, 24.719], [1.776, 9.729, 20.649], [3.436, 0.809, 23.245], [8.682, 4.311, 23.259], [10.127, 0.81, 24.779], [9.796, 2.562, 22.967], [0.772, 9.556, 24.352], [3.232, 7.739, 21.081], [8.684, 0.81, 23.256], [2.067, 0.807, 24.716], [7.132, 5.5, 16.212], [9.531, 7.703, 19.32], [2.018, 6.065, 22.766], [10.125, 7.807, 24.783], [7.269, 2.564, 22.773], [1.404, 6.514, 17.03], [2.754, 8.191, 16.48], [1.846, 9.75, 17.218], [5.699, 6.136, 18.991], [8.186, 5.933, 19.024], [5.308, 7.684, 17.135], [6.403, 10.252, 15.987], [8.095, 5.26, 13.501], [3.652, 0.121, 16.98], [0.238, 2.738, 15.267], [5.755, 9.421, 19.068], [5.897, 1.725, 18.145], [4.423, 4.02, 16.976], [8.355, 7.889, 17.49], [2.686, 6.438, 18.695], [1.039, 0.005, 15.869], [6.97, 6.69, 17.486], [4.588, 8.484, 14.172], [7.256, 1.221, 16.888], [9.122, 9.304, 14.599]]}, "structure_after_r2SCAN": {"cell_angstrom": [10.5, 10.5, 30.0], "elements": "O O O O Si O O Si Si Si O O Si O O O O Si Si O O O O O Si Si O Si O O O O O Si Si Si O Si Si Si Si O O O O O O Si O O O O O O O O O O Si Si Si O O Si O O Si O O O Si O O O O O Hf O O Hf O O O O Hf O O O O O O O Hf O Hf O Hf O O Hf O O Hf Hf Hf Hf O Hf Hf O O Hf O O Hf O O O O O O Hf Hf O Hf O O O O O Hf Hf Hf O O Hf O Hf O O Hf O O O Nb O Nb O O O O Cs O Cs O O Cs O O O Nb O Nb Cs", "tags": "10110100000110001001000101100101011111111000110110010101111011101001000121111222212212211111221112221112111221121212212121112112121222221221122211111111111111111111", "positions_angstrom": [[1.811, 5.956, 10.65], [8.428, 9.501, 7.363], [1.224, 2.502, 9.512], [2.156, 5.764, 15.293], [6.46, 1.243, 5.887], [8.738, 7.922, 12.091], [7.334, 5.438, 5.604], [0.918, 10.482, 6.401], [5.293, 10.36, 8.131], [8.407, 6.592, 6.062], [3.147, 2.494, 5.97], [0.602, 5.567, 13.03], [7.463, 8.137, 11.243], [2.041, 4.934, 5.94], [6.105, 4.55, 7.853], [6.341, 0.931, 7.479], [5.359, 10.436, 9.719], [0.314, 2.493, 8.214], [7.405, 8.448, 8.059], [1.83, 9.308, 10.087], [0.814, 1.424, 7.123], [8.409, 8.034, 5.232], [5.873, 8.886, 7.67], [4.698, 5.438, 9.844], [0.693, 5.272, 6.808], [6.212, 0.323, 11.028], [5.609, 1.543, 11.926], [3.574, 0.929, 6.015], [9.287, 2.164, 8.607], [5.26, 2.878, 9.803], [3.861, 0.274, 7.491], [3.125, 1.108, 10.292], [2.281, 0.068, 5.503], [0.557, 9.182, 9.159], [3.605, 8.09, 12.881], [0.785, 4.97, 11.526], [0.192, 7.177, 15.153], [0.61, 6.317, 9.573], [8.87, 0.913, 9.475], [1.282, 6.567, 14.144], [2.5, 10.37, 11.107], [7.872, 6.982, 7.554], [10.147, 10.115, 5.452], [5.003, 0.852, 5.217], [6.593, 9.48, 11.807], [10.398, 7.766, 9.488], [0.218, 3.897, 7.472], [4.892, 2.932, 11.408], [1.426, 0.873, 11.878], [9.927, 5.966, 6.037], [1.153, 6.205, 8.035], [6.546, 6.761, 11.219], [7.592, 0.254, 5.226], [3.494, 9.439, 11.966], [3.555, 4.084, 7.98], [7.629, 0.994, 10.396], [4.177, 6.752, 12.148], [5.532, 4.353, 11.997], [1.982, 2.246, 11.018], [6.264, 4.364, 6.222], [5.218, 5.854, 11.315], [9.964, 10.325, 9.623], [10.094, 5.268, 10.366], [4.898, 4.13, 8.894], [0.942, 3.396, 11.759], [6.743, 2.852, 5.772], [3.355, 4.049, 6.355], [3.314, 3.094, 11.662], [0.94, 9.397, 7.605], [4.732, 4.597, 5.666], [8.635, 9.6, 5.754], [7.608, 8.571, 9.638], [4.397, 9.734, 22.784], [0.728, 10.618, 18.576], [0.4, 8.222, 17.606], [3.053, 2.408, 18.817], [9.406, 4.503, 19.068], [7.166, 0.988, 24.544], [1.868, 9.733, 22.578], [0.626, 2.735, 24.166], [7.166, 7.99, 24.555], [8.237, 7.847, 20.883], [7.166, 4.483, 24.55], [4.722, 4.489, 24.592], [4.386, 7.986, 19.221], [4.722, 7.983, 24.595], [4.401, 2.737, 22.779], [7.337, 2.687, 15.538], [8.257, 1.1, 20.936], [5.745, 4.365, 20.633], [2.536, 4.536, 20.837], [0.492, 1.033, 20.811], [5.871, 2.735, 24.173], [9.644, 9.734, 22.787], [4.574, 9.365, 15.871], [-0.105, 5.956, 19.973], [6.852, 2.756, 20.514], [4.724, 0.987, 24.595], [7.117, 6.243, 22.595], [5.869, 9.734, 24.176], [8.336, 4.481, 20.912], [8.62, 9.76, 19.32], [9.534, 1.161, 19.262], [0.621, 6.235, 24.169], [1.89, 2.645, 20.382], [6.936, 9.728, 20.484], [0.074, 5.376, 17.419], [3.283, 7.985, 23.064], [5.865, 6.236, 24.176], [8.869, 0.991, 17.26], [8.145, 2.846, 18.9], [8.53, 7.987, 23.077], [2.106, 7.695, 13.336], [7.116, 9.736, 22.591], [6.745, 6.087, 20.544], [4.4, 6.237, 22.776], [9.978, 4.489, 24.597], [0.239, 3.025, 19.233], [1.919, 7.988, 24.542], [5.738, 1.05, 20.539], [9.646, 6.238, 22.783], [1.752, 6.38, 20.451], [4.308, 0.871, 19.022], [3.106, 0.943, 20.904], [3.286, 4.486, 23.061], [3.038, 9.621, 18.965], [0.537, 8.268, 20.32], [1.872, 2.738, 22.578], [5.733, 7.944, 20.75], [1.919, 4.482, 24.535], [1.634, 9.901, 20.467], [3.288, 0.985, 23.061], [8.534, 4.487, 23.076], [9.979, 0.986, 24.595], [9.648, 2.739, 22.783], [0.624, 9.733, 24.168], [3.084, 7.916, 20.899], [8.536, 0.986, 23.073], [1.919, 0.983, 24.532], [6.892, 5.731, 16.002], [9.385, 7.874, 19.143], [1.87, 6.242, 22.582], [9.977, 7.983, 24.599], [7.121, 2.741, 22.589], [1.284, 6.7, 16.891], [2.619, 8.38, 16.31], [1.716, 9.94, 17.05], [5.535, 6.302, 18.824], [8.028, 6.096, 18.832], [5.158, 7.915, 17.028], [6.262, 10.461, 15.85], [8.104, 5.279, 13.498], [3.514, 0.328, 16.807], [0.186, 2.903, 15.283], [5.616, 9.622, 18.908], [5.759, 1.922, 18.008], [4.307, 4.144, 16.714], [8.201, 8.057, 17.319], [2.531, 6.608, 18.519], [0.915, 0.183, 15.686], [6.801, 6.876, 17.325], [4.55, 8.527, 14.097], [7.122, 1.426, 16.748], [8.986, 9.459, 14.503]]}, "run_times": ["melt and quench of 2 cells with the learned potential PET-MAD, 64 runs (164 atoms): 2,175 to 7,073 s each on 4 vCPUs (AMD EPYC, Intel Xeon).", "r²SCAN relaxation, 127 runs (164 atoms): 113 to 1,420 s each on 16 vCPUs (AMD EPYC, Intel Xeon).", "HSE06 single point, 4 runs (164 atoms): 481 to 994 s each on 16 vCPUs (AMD EPYC, Intel Xeon)."]}